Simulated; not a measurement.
{"formula": "Rb3Ce(AsO4)2", "space_group": "P-3m1", "property": "band gap", "method": {"name": "HSE06, without phonons or spin–orbit coupling", "program": "dft", "known_error": "We have no test on such magnets, and in our tests on 44 magnetic insulators of 3d metals HSE06 missed the measured gap by 0.7 eV on average."}, "notes": ["The remaining notes are on the crystal's structure and ground state.", "r²SCAN+U can choose the wrong magnetic order, or give one to a crystal that really has none."], "caution": "The crystal's structure or ground state is in some doubt; see the notes after the results.", "values": {"band_gap_eV": 3.79, "gap_type": "direct", "valence_top_at": "Γ", "conduction_bottom_at": "Γ", "least_direct_gap_eV": 3.79, "sizes_of_the_largest_moments_within_atomic_spheres_μB": {"Ce": 0.94}}, "structure": {"cell": {"a": 6.063, "c": 7.963}, "sites": [["Rb", "1a", 0, 0, 0], ["Rb", "2d", "1/3", "2/3", 0.2959], ["Ce", "1b", 0, 0, 0.5], ["As", "2d", "1/3", "2/3", 0.7541], ["O", "2d", "1/3", "2/3", 0.9611], ["O", "6i", 0.1825, 0.8175, 0.6735]], "relaxed_in": "r²SCAN+U (U = 1 eV on Ce)", "starting_structure": "a calculated one from the Alexandria database"}, "ground_state": {"method": "r²SCAN+U", "program": "dft", "energy_above_hull_meV_per_atom": 0, "band_gap_eV": 2.12, "magnetic_order": "ferromagnetic", "kind_of_order_is_decided_in_this_method": false}, "notes_on_the_results": {"notes": ["Both edges belong to the majority spin.", "The valence bands are as high at K, to within 0.01 eV.", "The remaining notes are on the crystal's structure and ground state.", "The magnetic order is undecided, since the lowest states are too close to rank with confidence."]}, "run_times": {"this_property": ["HSE06 single point with band energies (14 atoms, 36 k-points, bands at 3 k-points, spin-polarised): 99 s on 16 vCPUs (Intel Xeon)."]}}